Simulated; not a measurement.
{"formula": "La3Ni7Ru2", "space_group": "R-3m", "property": "relaxed structure and formation energy", "method": {"name": "r²SCAN", "program": "dft", "known_error": "On alloys and other crystals with few anions or none in our tests, it missed measured formation enthalpies by 0.05 eV per atom and volumes by 1.5% on average. Its competing phases and elements may have used any of our builds. Put on one zero, their energies agreed within 0.13 meV per atom in nine of ten, but about one magnetic run in fifty ended in another state."}, "notes": ["A learned potential took the relaxation's first steps, and DFT finished it. No distortion of lower symmetry was looked for, except any that an order of spins or orbitals brings, so the crystal may be unstable against one.", "The hull is built from a list of measured and predicted phases of these elements, in the same method. Most of those were relaxed by a learned potential and then loosely by DFT, which in a few left the potential's cell as it was.", "In our tests the cohesive energies of 22 transition metals missed by 0.4 eV per atom on average, and a compound carries its elements' errors in proportion.", "The states at the Fermi level are averaged over about 0.1 eV.", "A label such as La1 counts that element's sites, in the structure's order.", "The formation energy is relative to double hcp La, ferromagnetic fcc Ni and hcp Ru.", "Our list of phases has no other structure of this formula, so none was compared."], "values": {"formation_energy_eV_per_atom": -0.191, "energy_above_hull_meV_per_atom": 46, "cohesive_energy_eV_per_atom": 4.94, "band_gap_eV": 0.0, "states_at_fermi_level_per_eV_per_atom": 0.52, "unenhanced_sommerfeld_coefficient_mJ_per_K2_per_mol_of_atoms": 1.23, "density_g_per_cm3": 9.15, "volume_Å3_per_atom": 15.57, "magnetic_order": "none", "dimensions_of_bonding": 3, "is_polar": false, "nearest_neighbours_Å": {"Ni–Ni": 2.51, "Ni–Ru": 2.52, "La–Ni": 2.89, "La–Ru": 2.91}, "neighbours": {"La1": "6 Ru at 2.91 Å, 12 Ni at 3.27 Å and 2 La at 3.51 Å", "La2": "12 Ni (6 at 2.89, 3 at 3.00 and 3 at 3.25 Å) and 4 La (3 at 3.27 and 1 at 3.51 Å)", "Ni1": "6 Ni at 2.60 Å and 6 La at 3.00 Å [icosahedron]", "Ni2": "5 Ni (2 at 2.51, 2 at 2.53 and 1 at 2.60 Å), 2 Ru at 2.52 and 2.57 Å and 5 La (2 at 2.89, 1 at 3.25 and 2 at 3.27 Å) [icosahedron]", "Ru": "6 Ni (3 at 2.52 and 3 at 2.57 Å), 3 La at 2.91 Å and 3 Ru at 2.91 Å"}, "lowest_mixture_of_other_formulas": [{"formula": "La2Ni7", "space_group": "P6_3/mmc", "share_of_atoms": 0.6, "formation_energy_eV_per_atom": -0.257, "structure_is_from": "the Materials Project"}, {"formula": "LaNiRu", "space_group": "Imma", "share_of_atoms": 0.35, "formation_energy_eV_per_atom": -0.239, "structure_is_by_analogy": true}, {"formula": "Ru", "share_of_atoms": 0.05}], "energy_above_that_mixture_meV_per_atom": 46}, "structure": {"cell": {"a": 5.036, "c": 25.51}, "sites": [["La", "3a", 0, 0, 0], ["La", "6c", 0, 0, 0.1375], ["Ni", "3b", 0, 0, 0.5], ["Ni", "18h", 0.166, 0.834, 0.4153], ["Ru", "6c", 0, 0, 0.3319]], "relaxed_in": "r²SCAN", "before_relaxation": {"source": "a calculated one from the Alexandria database", "space_group": "R-3m", "cell": {"a": 5.085, "c": 25.69}, "sites": [["La", "3a", 0, 0, 0], ["La", "6c", 0, 0, 0.1378], ["Ni", "3b", 0, 0, 0.5], ["Ni", "18h", 0.166, 0.834, 0.4156], ["Ru", "6c", 0, 0, 0.3319]]}}, "notes_on_the_results": {"notes": ["No lower state came from starting with parallel or opposed spins."]}, "run_times": {"relaxation_and_ground_state": ["The learned potential PET-OMat, first guess at the structure, which DFT may not use (12 atoms): 10 s on 4 vCPUs (AMD EPYC).", "r²SCAN single point, 8 runs (12 atoms): from 13 s (256 k-points, light settings) to 65 s (196 k-points, spin-polarised, light settings) on 4 vCPUs, summing to 5.4 min.", "r²SCAN single point, 3 runs (24 atoms, spin-polarised, light settings): from 16 s (98 k-points) to 65 s (128 k-points) on 16 vCPUs, summing to 2.4 min.", "r²SCAN relaxation (12 atoms, 242 k-points, 5 steps): 8 s on 16 vCPUs (AMD EPYC).", "r²SCAN single point with band energies (12 atoms, 256 k-points, bands at 150 k-points): 10 s on 16 vCPUs (AMD EPYC).", "Together these used 65 vCPU-minutes."]}}